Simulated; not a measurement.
{"formula": "CdIn2O4", "space_group": "Fd-3m", "property": "relaxed structure and ground state", "method": {"name": "PBE", "program": "VASP 6.6.1", "in_general": "The crystal is relaxed with density functional theory in VASP, a plane-wave PAW code, using PBE, a GGA functional, with spin. DFT starts from a learned potential's guess (PET-MAD or PET-OMat) where that lies near the starting structure, and from the starting structure too where the guess goes far. A few collinear magnetic orders are tried wherever a moment survives, and the relaxation keeps the starting symmetry unless such an order lowers it. All this is at 0 K, for perfectly ordered crystals, without zero-point energy, spin–orbit coupling, a Hubbard U or long-range dispersion forces. VASP gives the energies, forces and stresses, and our own optimiser moves the atoms and the cell, with the stress corrected for the finite cutoff.", "caveats": ["It is calculated as a normal spinel, with all the Cd on the tetrahedral sites. Real samples can be partly inverted."]}, "values": {"volume_Å3_per_atom": 14.43, "density_g_per_cm3": 6.68, "formation_energy_eV_per_atom": -1.439, "band_gap_eV": 0.92, "least_direct_gap_eV": 0.98, "magnetic_order": "none"}, "structure": {"origin_choice": 2, "cell": {"a": 9.313}, "sites": [["Cd", "8a", 0.125, 0.125, 0.125], ["In", "16d", 0.5, 0.5, 0.5], ["O", "32e", 0.263, 0.263, 0.263]], "relaxed_in": "PBE", "starting_structure": "a measured one from the Crystallography Open Database", "before_relaxation": {"space_group": "Fd-3m", "origin_choice": 2, "cell": {"a": 9.166}, "sites": [["Cd", "8a", 0.125, 0.125, 0.125], ["In", "16d", 0.5, 0.5, 0.5], ["O", "32e", 0.26, 0.26, 0.26]]}}, "measured": ["Measured at an unlisted temperature: a = 9.166 Å (Zeitschrift für Kristallographie 140, 410, 1974; COD 8104161). The relaxed volume is 4.9% larger. In the measured cell, the relaxed fractional coordinates put every atom within 0.05 Å of its measured place."], "notes_on_the_results": {"notes": ["Relaxed CdIn₂O₄: space group Fd-3m, 14 atoms in the primitive cell, 14.43 Å³ per atom, 6.68 g/cm³", "Neighbours: Cd has 4 O at 2.23 Å [CdO₄ tetrahedron]. In has 6 O at 2.21 Å [InO₆ octahedron, angles 84 to 96°]. O has 3 In at 2.21 Å and 1 Cd at 2.23 Å. The shortest In–In distance is 3.29 Å and Cd–In 3.86 Å.", "Formation energy: −1.439 eV per atom, from hcp Cd (space group P6_3/mmc), tetragonal In (space group I4/mmm) and O₂ molecules.", "Magnetism: no moments survive from a start with parallel spins.", "Band gap (PBE): 0.92 eV, indirect, from L to Γ. The least direct gap is 0.98 eV, at Γ."]}, "run_times": {"this_calculation": ["VASP, PBE single point, 3 runs (14 atoms): from 35 s (3×3×3 k-mesh, spin-polarised, light settings) to 56 s (128 k-points) on 16 vCPUs, summing to 2.1 min.", "The learned potential PET-OMat, finite-difference Hessian to precondition DFT's relaxation, 2 runs (14 atoms): 10 to 13 s each on 4 vCPUs (AMD EPYC).", "VASP, PBE relaxation, 2 runs (14 atoms): 39 s (4×4×4 k-mesh, 1 step) and 62 s (3×3×3 k-mesh, 3 steps) on 16 vCPUs.", "VASP, PBE single point with band energies (14 atoms, 5×5×5 k-mesh, bands at 46 k-points): 1.7 min on 16 vCPUs (Intel Xeon).", "Together these used 90 vCPU-minutes."]}}